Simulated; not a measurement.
{"property": "migration barrier, by several methods", "host": "HfO2", "host_structure": "polar orthorhombic", "defect": "interstitial La", "charge": 3, "unpaired_electrons": 0, "definition": "The highest point of the lowest path that was found on which the guest can travel without end in at least one direction, counted from the defect's lowest form (a form is a relaxed local minimum), at a fixed charge and spin. As for diffusion in equilibrium, the path needn't pass through that form, though a guest that starts there has to get out of it first. The guest may take a host atom's site while that atom stays beside it (within 3.3 Å for the lowest form, unless the path has a lower one, and about 4.7 Å on the way, or 0.3 Å more in the larger cell). It leaves out the energy to form the defect, and any trapping at others. That path is r²SCAN's, for travel along [0 0 1]. Only this charge was tried. It needn't be the stable one at a given Fermi level.", "in_every_method": "The structures are r²SCAN's, in fixed supercells on the host's r²SCAN lattice, and the other methods' values are at those. A method shares the doubts of those that it builds on. There is no zero-point, thermal or spin–orbit term, and the two functionals have no added dispersion term. The values are for supercells with no spin polarisation, and a state with opposite moments on two parts of the defect can be lower. A charged cell has a uniform background, and no correction, which would nearly cancel in a barrier.", "check_against_measurements": "The only measured barriers of interstitials in oxides were of H, Li and He in TiO₂, SnO₂ and In₂O₃. The methods agreed far better with each other than with those. The search can miss a lower form or path, which no later method would mend, and a measured barrier can include trapping or be along a harder direction.", "methods": [{"method": "r²SCAN", "program": "dft", "how": "Plane-wave PAW DFT, on the host's r²SCAN lattice, with the supercell fixed and all atoms free. Forms were relaxed from many starts and joined by climbing-image elastic bands, in r²SCAN at 420 eV, in 96 sites with one mean-value k-point. The search then went on from its low forms and hops in 288 sites with the Γ point. In all it took 186 relaxations and 145 bands in r²SCAN. r²SCAN's barrier is from single points on the deciding structures, at 520 eV with one mean-value k-point. Those runs were made earlier, and aren't among the times below.", "known_error": "It missed 5 measured barriers in oxides by 0.42 eV on average (at worst 1.16 too low).", "doubts": ["Some of these results are doubtful; see the notes after them."], "barrier_eV": 3.14, "notes_on_the_results": {"doubts": ["In r²SCAN a form with the displaced host atom further from the guest, or the host further rearranged, lies up to 0.3 eV below the lowest compact form. It isn't the zero here, so the barrier may be too low by that much, or the defect may break up before it travels.", "The r²SCAN search in 96 sites also met a path whose top is at only about 2.9 eV. It isn't counted, since it has a dip that relaxes to a form in which the whole supercell distorts, which may be an effect of its size. That top counts from the lowest compact form too, so that path's own barrier is higher if it passes a lower form."]}}, {"method": "HSE06", "program": "dft", "how": "r²SCAN's value, plus the change from r²SCAN to HSE06 in self-consistent single points, in 96 sites at 520 eV with one mean-value k-point.", "known_error": "It missed 5 measured barriers in oxides by 0.44 eV on average (at worst 1.17 too low).", "doubts": ["Some of these results are doubtful; see the notes after them."], "barrier_eV": 3.33, "notes_on_the_results": {"doubts": ["r²SCAN's value in the smaller cell, where this and the later corrections are taken, differs from the larger cell's by 0.22 eV."]}}, {"method": "RPA+ on r²SCAN's orbitals", "program": "dft", "how": "r²SCAN's value, plus the change from r²SCAN to exact exchange with random-phase correlation and a local short-range correction, evaluated once on r²SCAN's orbitals. That is for the whole cell of 96 sites at 500 eV, without the cores' correlation, at the one k-point (½, ½, 0).", "known_error": "It missed 5 measured barriers in oxides by 0.47 eV on average (at worst 1.16 too low). Another k-point moved its change by up to 0.24 eV in a test with a small gap, and by 0.03 or less in four others.", "barrier_eV": 3.27, "each_run_with_its_scf": ["59.8 minutes on 60 vCPUs, with 39 GiB", "53.0 minutes on 60 vCPUs, with 39 GiB"]}, {"method": "RPA+ on HSE06's orbitals", "program": "dft", "how": "HSE06's value, plus the change from HSE06 to exact exchange with random-phase correlation and a local short-range correction, evaluated once on HSE06's orbitals. That is for the whole cell of 96 sites at 500 eV, without the cores' correlation, at the one k-point (½, ½, 0).", "known_error": "It missed 5 measured barriers in oxides by 0.47 eV on average (at worst 1.16 too low). Other k-points moved its change by up to 0.05 eV in five hops in Si and Ge.", "barrier_eV": 3.3, "each_run_with_its_scf": ["64.2 minutes on 60 vCPUs, with 61 GiB", "67.9 minutes on 60 vCPUs, with 61 GiB"]}, {"method": "CCSD(T) embedded in RPA+", "program": "dft", "how": "The value in RPA+ on HSE06's orbitals, plus the change when coupled cluster with singles, doubles and perturbative triples replaces it for a region around the defect, in the same cell and at the same k-point. It keeps about 8 to 11 virtual natural orbitals for each occupied one, with an MP2 correction for more. The rest of the crystal stays in RPA+.", "known_error": "It missed 5 measured barriers in oxides by 0.46 eV on average (at worst 1.13 too low). A larger region or more virtual orbitals moved it by up to 0.03 eV in five simple closed-shell hops.", "why_null": "It wasn't run, since a region of whole shells, with all the nearest neighbours of the atoms that change, would have over about 48 occupied orbitals, the limit that was set for these machines' memory.", "barrier_eV": null}], "structures": {"about": "r²SCAN's places in the smaller cell, in Å, of the atoms near the change, at the minimum and then at the saddle, where like atoms are paired by nearness. The saddle needn't lie beside the minimum, so the arrows needn't show a single hop, and an atom's periodic image may be nearer to the guest than the place that is shown.", "unit_cell_ang": [[5.246, 0.0, 0.0], [0.0, 5.03, 0.0], [0.0, 0.0, 5.059]], "supercell_ang": [[10.493, 0.0, 0.0], [5.246, 10.061, 0.0], [5.246, 0.0, 10.118]], "atoms": ["La 0.00 0.00 0.00 → -0.12 -0.13 -1.45", "O -0.58 -1.93 -0.82 → -0.39 -1.75 0.13", "Hf 3.12 0.07 0.01 → -0.19 -0.24 1.40", "O 0.81 -0.90 2.15 → 0.97 -1.01 2.73", "O -1.15 1.32 1.36 → -1.41 1.22 1.04", "O 4.20 0.78 -1.49 → 3.90 1.16 -1.40", "O 2.00 -1.16 -1.08 → 2.07 -0.81 -0.89", "Hf -0.10 -2.57 -2.65 → -0.04 -2.81 -2.82", "O 4.41 1.30 0.98 → 4.01 1.12 1.12", "Hf -2.37 -2.67 -0.14 → -2.45 -2.55 -0.04", "O 1.90 1.20 1.25 → 1.29 1.23 1.19", "O 3.31 -1.38 1.50 → 3.35 -1.53 1.76", "O -1.77 -1.47 1.60 → -1.78 -1.46 2.06", "O -1.37 1.25 -1.47 → -1.66 1.49 -1.58", "O 0.72 -0.84 -3.43 → 0.81 -0.95 -3.36", "O 4.61 -1.55 -0.62 → 4.65 -1.56 -0.76", "O 1.74 1.44 -1.26 → 1.31 1.71 -1.47", "O -1.35 -4.07 -1.41 → -1.30 -3.79 -1.37", "O -1.36 1.17 3.80 → -1.13 0.89 3.45", "O -1.82 -1.55 -3.33 → -1.69 -1.53 -2.97", "O 1.29 -3.64 -1.42 → 1.26 -3.45 -1.39", "O -1.21 -3.96 1.17 → -1.28 -3.99 1.19", "O -3.00 -0.83 -0.85 → -3.08 -0.75 -0.70", "Hf -0.15 -2.57 2.48 → -0.12 -2.84 2.56", "O 1.42 -3.52 1.16 → 1.44 -3.49 1.19", "Hf 5.91 0.15 -0.15 → 5.45 0.17 -0.13", "Hf 2.68 2.91 0.21 → 2.77 2.47 -0.14", "O -1.21 1.13 -3.97 → -1.12 1.13 -3.86", "Hf 2.45 0.17 -2.83 → 2.68 0.18 -2.71", "Hf 2.81 -2.83 -0.17 → 2.84 -2.47 -0.11", "Hf 2.51 -0.08 2.92 → 2.69 0.22 2.51", "Hf -2.66 0.15 2.50 → -2.95 0.24 2.48", "Hf -0.12 2.57 2.57 → -0.14 2.60 2.45", "Hf -0.15 2.53 -2.66 → -0.18 2.69 -2.63", "Hf -2.70 0.20 -2.75 → -2.91 0.19 -2.78", "Hf 0.20 -4.93 -0.12 → 0.19 -4.84 -0.11", "O 1.25 1.48 3.74 → 1.40 1.54 3.67"]}, "run_times": ["r²SCAN single point, in the DFT code, 2 runs (97 atoms): 14 to 15 s each on 16 vCPUs (AMD EPYC).", "HSE06 single point, in the DFT code, 2 runs (97 atoms): 73 to 75 s each on 16 vCPUs (AMD EPYC).", "RPA+ single point on r²SCAN's orbitals, in the DFT code, 2 runs (97 atoms): 3,183 to 3,588 s each on 60 vCPUs (Intel Xeon).", "RPA+ single point on HSE06's orbitals, in the DFT code, 2 runs (97 atoms): 3,851 to 4,077 s each on 60 vCPUs (Intel Xeon)."]}